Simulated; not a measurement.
{"formula": "CuNbO3", "space_group": "C2/m", "property": "surface energy and band edges", "of": {"face": "(0 0 1)", "termination": "half a plane of Cu, with O at 0.13 Å beneath it as cut"}, "method": {"name": "r²SCAN on a slab, with HSE06 for the band edges that are marked so", "program": "dft", "known_error": "In our tests on ten faces, ionisation energies were on average 0.4 eV off in HSE06 and 0.8 in r²SCAN, and up to 1.1 and 1.7 too low (MgO), and seven faces' affinities 0.3 and 0.4 eV off on average, and up to 0.9 and 1.2; the surface energy is untested."}, "notes": ["The cut leaves half of one plane on each side, and a face that ends in a whole plane can have very different values.", "The cut breaks 9.8 Cu–O (1.79 to 1.86 Å) bonds per nm², for the two new faces together.", "The slab is bare and stoichiometric. A learned potential (PET-OMat) chose its cut and starting positions, from which r²SCAN relaxed it, with its middle held. A reconstruction may have been missed.", "The remaining notes are on the crystal's structure and ground state.", "r²SCAN binds monovalent Cu in oxides too weakly against divalent Cu and the metal, by about 0.1 eV for each Cu atom in our test against measurement. So it makes Cu₂O unstable against CuO and Cu, though the real one is stable.", "r²SCAN puts Cu's and Ag's filled d levels too high, so such a compound's gap is typically 0.8 to 1.5 eV too narrow, and can close."], "caution": "Some of these results are doubtful; see the notes after them.", "values": {"surface_energy_J_per_m2": 0.73, "ionisation_energy_eV": 5.8, "electron_affinity_eV": 4.57, "ionisation_energy_hse06_eV": 6.43, "electron_affinity_hse06_eV": 4.23, "gap_at_face_eV": 1.23, "tensile_surface_stress_averaged_over_directions_N_per_m": 1.0, "outer_atoms_move_out_from_slab_middle_A": {"Cu": -0.64}}, "structure": {"cell": {"a": 9.544, "b": 8.55, "c": 6.745, "beta": 90.47}, "sites": [["Cu", "4g", 0, 0.1536, 0], ["Cu", "4i", 0.2185, 0, 0.2057], ["Nb", "4h", 0, 0.2014, 0.5], ["Nb", "4i", 0.252, 0, 0.7297], ["O", "4i", 0.1287, 0, 0.4435], ["O", "4i", 0.3161, 0, 0.9803], ["O", "8j", 0.0956, 0.1635, 0.761], ["O", "8j", 0.131, 0.3381, 0.3913]], "relaxed_in": "r²SCAN", "starting_structure": "a measured one from the Crystallography Open Database", "slab": {"atoms": 120, "thickness_A": 20.2, "surface_cell": {"a": 8.55, "b": 9.54, "gamma": 90.0}}}, "ground_state": {"method": "r²SCAN", "program": "dft", "energy_above_hull_meV_per_atom": 32, "magnetic_order": "none"}, "notes_on_the_results": {"notes": ["Relaxing forms new Cu–O bonds of 1.85 Å in place of severed ones.", "It moves Cu atoms by up to 1.6 Å, so the values are of a face that has rearranged, and may no longer end as it was cut.", "The surface energy isn't converged with thickness: a thinner slab gives 0.79 J/m²."]}, "run_times": {"this_property": ["The learned potential PET-OMat, screening and relaxations of candidate slabs, 4 runs: from 3.0 min (at most 128 atoms, 1 face) to 17 min (at most 128 atoms, 14 faces) on 16 vCPUs, summing to 30 min.", "r²SCAN relaxation in a fixed cell, 7 runs (cell with vacuum): from 98 s (40 atoms, 9 k-points, 7 steps) to 23 min (120 atoms, 4 k-points, 12 steps) on 16 vCPUs (AMD EPYC), summing to 45 min.", "r²SCAN single point, 11 runs: from 10 s (40 atoms, 36 k-points) to 2.4 min (120 atoms, 9 k-points, cell with vacuum) on 16 vCPUs, summing to 10 min.", "r²SCAN single point, 3 runs: from 13 s (20 atoms, 48 k-points) to 40 s (40 atoms, 4 k-points, cell with vacuum) on 4 vCPUs (AMD EPYC), summing to 84 s.", "r²SCAN single point with band energies, 3 runs (cell with vacuum): from 97 s (60 atoms, 12 k-points, bands at 20 k-points) to 7.8 min (120 atoms, 9 k-points, bands at 14 k-points) on 16 vCPUs (AMD EPYC), summing to 12 min.", "r²SCAN single point with band energies, 2 runs (20 atoms, bands at 1 k-point): 9 s (30 k-points) and 27 s (75 k-points) on 4 vCPUs (AMD EPYC).", "HSE06 single point with band energies (20 atoms, 75 k-points, bands at 5 k-points): 3.8 min on 16 vCPUs (Intel Xeon).", "HSE06 single point, 2 runs (40 atoms, cell with vacuum): 6.8 min (4 k-points) and 16 min (9 k-points) on 16 vCPUs (AMD EPYC).", "HSE06 single point (80 atoms, 4 k-points, cell with vacuum): 2.2 h on 32 vCPUs (AMD EPYC).", "Together these used 105 vCPU-hours.", "These runs were for 4 cuts of its faces together."]}}